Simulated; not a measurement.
{"formula": "CsSmMgCl6", "space_group": "P312", "property": "band gap", "method": {"name": "HSE06, without phonons or spin–orbit coupling", "program": "our DFT code"}, "notes": ["Real 4f levels can lie within the gap, and absorb light below it.", "The remaining notes are on the crystal's structure and ground state.", "Sm is calculated as trivalent, with its 4f electrons held in the core, so their moment and levels are left out. Its PAW file is pslibrary's, regenerated with an added f projector that was set by agreement with VASP.", "Sm's empty 4f level may really lie below the conduction band, and narrow the gap."], "values": {"band_gap_eV": 6.52, "gap_type": "indirect, but nearly direct", "valence_top_at": "L", "conduction_bottom_at": "Γ", "least_direct_gap_eV": 6.53, "least_direct_gap_at": "Γ"}, "structure": {"cell": {"a": 6.791, "c": 7.59}, "sites": [["Cs", "1a", 0, 0, 0], ["Sm", "1d", "1/3", "2/3", 0.5], ["Mg", "1f", "2/3", "1/3", 0.5], ["Cl", "6l", 0.3842, 0.0207, 0.3042]], "relaxed_in": "r²SCAN+rVV10", "starting_structure": "a calculated one from the Alexandria database"}, "ground_state": {"method": "r²SCAN+rVV10", "program": "our DFT code", "energy_above_hull_meV_per_atom": 65, "band_gap_eV": 5.66, "magnetic_order_without_4f_moments": "none"}, "notes_on_the_results": {"on_the_method": {"known_error": "In our tests on 19 halides to which it gave over 6 eV, HSE06 was 2 eV narrower than the measured gap on average."}}, "run_times": {"this_property": ["Our DFT code, HSE06 single point with band energies (9 atoms, 3×3×3 k-mesh, bands at 5 k-points): 55 s on 16 vCPUs (Intel Xeon)."]}}